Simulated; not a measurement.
{"title": "Infrared bands before and after a step. Ge₂H₆(g) → Ge₂H₅* + H*, at neighbouring atoms of two dimers in one row (bare Si and bare Si) on Si(001)-2×1", "sort": "dissociative adsorption", "process": "epitaxy on Si from the vapour, or its doping, pretreatment or contamination", "equation": "Ge₂H₆(g) → Ge₂H₅* + H*", "surface": "Si(001)-2×1: rows of dimers, eight to a cell. It is clean. The site is neighbouring atoms of two dimers in one row (Si and Si), which are bare. In the equation, * marks a group on the surface.", "molecules": ["digermane"], "series": [{"series": "dissociative adsorption, as the reaction changes (crystal: Si; face: (001)-2×1; cover of the other sites: none; at neighbouring atoms of two dimers in one row (bare Si and bare Si))", "what_changes": "the reaction", "here": "Ge₂H₆(g) → Ge₂H₅* + H*"}, {"series": "dissociative adsorption, as the site changes (reaction: Ge₂H₆(g) → Ge₂H₅* + H*; crystal: Si; face: (001)-2×1; cover of the other sites: none)", "what_changes": "the site", "here": "at neighbouring atoms of two dimers in one row (bare Si and bare Si)"}, {"series": "dissociative adsorption, as the crystal changes (reaction: Ge₂H₆(g) → Ge₂H₅* + H*; face: (001)-2×1; cover of the other sites: none; site: neighbouring atoms of two dimers in one row)", "what_changes": "the crystal", "here": "Si, at neighbouring atoms of two dimers in one row (bare Si and bare Si)"}, {"series": "dissociative adsorption, as the cover of the other sites changes (reaction: Ge₂H₆(g) → Ge₂H₅* + H*; crystal: Si; face: (001)-2×1; at neighbouring atoms of two dimers in one row (bare Si and bare Si))", "what_changes": "the cover of the other sites", "here": "none"}, {"series": "dissociative adsorption, as the site's atoms change (reaction: Ge₂H₆(g) → Ge₂H₅* + H*; crystal: Si; face: (001)-2×1; cover of the other sites: none; site: neighbouring atoms of two dimers in one row)", "what_changes": "the site's atoms", "here": "at neighbouring atoms of two dimers in one row (bare Si and bare Si)"}], "method": {"structures": "The slab has 7 atomic layers, and was built at the bulk's r²SCAN+rVV10 lattice constants. Its lowest two layers are held, as is the underside's ending of H. The top's reconstruction and cover were chosen, and weren't tested against others. A learned potential (or in a few steps a rule) proposed the step's product, and r²SCAN+rVV10 in our DFT code relaxed it and the surface before the step. Lower forms may exist. The periodic cell is 15.37 by 15.37 Å at 90°, with about 10 Å of vacuum along z. For this record each method relaxed all but the 64 held atoms again, in that same cell, by our quasi-Newton optimiser on VASP's forces, to 0.015 eV/Å unless a doubt says otherwise.", "dft": "Plane-wave PAW DFT in VASP 6.6.1, with a cutoff of 520 eV, the single k-point (0.25, 0.25), Gaussian smearing of 0.02 eV, a dipole correction, and no spin unless a note says so. A value is r²SCAN+rVV10's unless it names another method.", "vibrations": "Each method's force constants are from central differences of its forces, at ±0.03 Å, or ±0.015 Å for an H on C, N, O, F or another H. Only the atoms whose positions are listed move: the added and the reacting groups, some other groups whose bond to H the step stretches, shortens or turns, and some of the atoms that hold them. The others are held in place, and atoms that a translation of the slab relates share their constants.", "bands": "A band gathers nearby modes with one assignment, and gives their summed intensity and their mean wavenumber, weighted by the intensities of r²SCAN+rVV10's modes. Another method's modes, and those with every moving H replaced by D, are matched by overlap, and left out where that is poor. Modes under 300 cm⁻¹ aren't given, nor the slab's own, nor most that are dark because like groups move out of phase. A band's coupling is the kinetic energy that the held neighbours would have as free masses, as a share of its own. It's stated from 4%, where the band is less sure, and the band is left out from 8%, or from 30% for a ligand's own motion. Some that are given still lie among the slab's own phonons, and would mix with them.", "assignments": "Our code makes the assignments, by each bond's share of the potential energy and the bends' kinetic energies. Shares are rough for bends, and for bonds in a ring or a bridge, so a name with a share under half is unsure too. “On” lists a group's bonded neighbours, and a dash says nothing of a bond's order. Symmetric and antisymmetric compare a bridge's bonds to like atoms, and otherwise the like bonds of the atom that is named first. A force constant is the Cartesian one between the bond's two atoms, along the bond, and not a valence one.", "intensities": "An intensity is the usual double-harmonic one, per mole of cells, for only the named directions of the field. The normal one is from the slope of the whole cell's dipole, so it includes the slab's screening, and is that for a field in the vacuum. That slope is found from the forces in fields of ±0.1 V/Å. The in-plane one sums both directions, from PBEsol's Born charges by perturbation theory, with no dipole correction. These are rough on so few k-points, and what their sum misses zero by is taken off the slab's own heavy atoms. ", "anharmonicity": "“With anharmonicity” is an estimate for stretches of H, which takes each bond as a Morse oscillator whose exponent is from DFT's forces at ±0.06 Å, with one exponent for all of a carbon's H. It's rough for hydrogen-bonded groups."}, "known_errors": ["Against 31 measured bands of groups on semiconductors, r²SCAN+rVV10's wavenumbers (with anharmonicity for stretches of H, and otherwise harmonic) are a median 0.6% off, or 12 cm⁻¹, with 12 too high. 30 are within 6%, and the worst is 7% off. Of 23 differences of 20 cm⁻¹ or more between like bands, 23 have the right sign, and their median error is 30%. That passed our marks, which were a median of 2.5%, nine in ten within 6%, four signs in five, and differences to 50%.", "Intensities weren't checked on surfaces. In 21 measured bands of 8 small gases, r²SCAN+rVV10's are a median 18% off, and lie between 0.7 and 1.6 times the measured ones, which are themselves unsure by 10 to 20%.", "On 10 structures, letting one more shell of atoms move moved the bands above 1200 cm⁻¹ by a median of under 0.1% (at most 0.9%), and moved or split the lower ones by a median 0.7% (at most 7.4%). The former's intensities of over 10 km/mol changed by a median of under 1% (at most 87%).", "On 10 structures, a cutoff of 800 eV with finer grids (or on a metal a finer k-mesh and semicore shells) moved the bands above 1200 cm⁻¹ by a median 0.4% (at most 0.9%), and moved or split the lower ones by a median 0.2% (at most 2.1%). The former's intensities of over 10 km/mol changed by a median 3% (at most 25%).", "Wavenumbers are unscaled, and are for this one structure at rest, with its periodic images moving in phase. Overtones, Fermi resonances, line widths, temperature, other conformers and sites, and coupling to groups that are held are all left out."], "after_the_step": {"moving_atoms": "Ge₂Si₂H₆", "modes_given": "16 of 30", "bands": [{"assignment": "antisymmetric Ge–H stretch of GeH₂ on Ge", "at": "Ge145", "modes": 1, "harmonic_per_cm": {"r²SCAN+rVV10": 2170, "rev-vdW-DF2": 2088, "PBEsol": 2108}, "with_anharmonicity_per_cm": 2094, "harmonic_with_D_per_cm": 1548, "normal_intensity_km_per_mol": {"r²SCAN+rVV10": 0.8, "rev-vdW-DF2": 0.8, "PBEsol": 0.7}, "in_plane_intensity_km_per_mol": {"PBEsol": 150}, "bond_Å": {"r²SCAN+rVV10": 1.526, "rev-vdW-DF2": 1.539, "PBEsol": 1.534}, "force_constant_eV_per_Å2": 16.4}, {"assignment": "antisymmetric Ge–H stretch of GeH₂ on Ge and Si", "at": "Ge146", "modes": 1, "harmonic_per_cm": {"r²SCAN+rVV10": 2147, "rev-vdW-DF2": 2064, "PBEsol": 2087}, "with_anharmonicity_per_cm": 2069, "harmonic_with_D_per_cm": 1530, "normal_intensity_km_per_mol": {"r²SCAN+rVV10": 5.4, "rev-vdW-DF2": 4.9, "PBEsol": 0.8}, "in_plane_intensity_km_per_mol": {"PBEsol": 74}, "bond_Å": {"r²SCAN+rVV10": 1.528, "rev-vdW-DF2": 1.541, "PBEsol": 1.535}, "force_constant_eV_per_Å2": 16.0}, {"assignment": "symmetric Ge–H stretch of GeH₂ on Ge", "at": "Ge145", "modes": 1, "harmonic_per_cm": {"r²SCAN+rVV10": 2139, "rev-vdW-DF2": 2052, "PBEsol": 2074}, "with_anharmonicity_per_cm": 2062, "harmonic_with_D_per_cm": 1519, "normal_intensity_km_per_mol": {"r²SCAN+rVV10": 21, "rev-vdW-DF2": 21, "PBEsol": 17}, "in_plane_intensity_km_per_mol": {"PBEsol": 56}, "bond_Å": {"r²SCAN+rVV10": 1.526, "rev-vdW-DF2": 1.539, "PBEsol": 1.534}, "force_constant_eV_per_Å2": 16.4}, {"assignment": "Si–H stretch of SiH on three Si", "at": "Si15", "modes": 1, "harmonic_per_cm": {"r²SCAN+rVV10": 2137, "rev-vdW-DF2": 2056, "PBEsol": 2070}, "with_anharmonicity_per_cm": 2056, "harmonic_with_D_per_cm": 1538, "normal_intensity_km_per_mol": {"r²SCAN+rVV10": 11, "rev-vdW-DF2": 9.9, "PBEsol": 13}, "in_plane_intensity_km_per_mol": {"PBEsol": 38}, "bond_Å": {"r²SCAN+rVV10": 1.495, "rev-vdW-DF2": 1.509, "PBEsol": 1.51}, "force_constant_eV_per_Å2": 15.8}, {"assignment": "symmetric Ge–H stretch of GeH₂ on Ge and Si", "at": "Ge146", "modes": 1, "harmonic_per_cm": {"r²SCAN+rVV10": 2122, "rev-vdW-DF2": 2036, "PBEsol": 2063}, "with_anharmonicity_per_cm": 2044, "harmonic_with_D_per_cm": 1508, "normal_intensity_km_per_mol": {"r²SCAN+rVV10": 25, "rev-vdW-DF2": 28, "PBEsol": 24}, "in_plane_intensity_km_per_mol": {"PBEsol": 44}, "bond_Å": {"r²SCAN+rVV10": 1.529, "rev-vdW-DF2": 1.542, "PBEsol": 1.536}, "force_constant_eV_per_Å2": 15.9}, {"assignment": "antisymmetric stretch of H on Ge and Si", "at": "H151", "modes": 1, "harmonic_per_cm": {"r²SCAN+rVV10": 1583, "rev-vdW-DF2": 1484, "PBEsol": 1535}, "harmonic_with_D_per_cm": 1122, "normal_intensity_km_per_mol": {"r²SCAN+rVV10": 210, "rev-vdW-DF2": 190, "PBEsol": 160}, "in_plane_intensity_km_per_mol": {"PBEsol": 4.9}}, {"assignment": "symmetric stretch of H on Ge and Si", "at": "H151", "modes": 1, "harmonic_per_cm": {"r²SCAN+rVV10": 957, "rev-vdW-DF2": 906, "PBEsol": 918}, "harmonic_with_D_per_cm": 682, "normal_intensity_km_per_mol": {"r²SCAN+rVV10": 0.0, "rev-vdW-DF2": 0.0, "PBEsol": 0.1}, "in_plane_intensity_km_per_mol": {"PBEsol": 80}}, {"assignment": "scissor of GeH₂ on Ge and Si", "at": "Ge146", "mixed_with": "scissor of GeH₂ on Ge (16%)", "modes": 1, "harmonic_per_cm": {"r²SCAN+rVV10": 842, "rev-vdW-DF2": 812, "PBEsol": 805}, "harmonic_with_D_per_cm": 600, "normal_intensity_km_per_mol": {"r²SCAN+rVV10": 36, "rev-vdW-DF2": 36, "PBEsol": 32}, "in_plane_intensity_km_per_mol": {"PBEsol": 9.5}}, {"assignment": "scissor of GeH₂ on Ge", "at": "Ge145", "mixed_with": "scissor of GeH₂ on Ge and Si (16%)", "modes": 1, "harmonic_per_cm": {"r²SCAN+rVV10": 828, "rev-vdW-DF2": 801, "PBEsol": 793}, "harmonic_with_D_per_cm": 591, "normal_intensity_km_per_mol": {"r²SCAN+rVV10": 4.0, "rev-vdW-DF2": 2.1, "PBEsol": 2.5}, "in_plane_intensity_km_per_mol": {"PBEsol": 120}}, {"assignment": "wag of H on Ge and Si", "at": "H151", "share_percent": 56, "mixed_with": "torsion of GeH₂ on Ge (33%)", "modes": 1, "harmonic_per_cm": {"r²SCAN+rVV10": 753, "rev-vdW-DF2": 736, "PBEsol": 718}, "harmonic_with_D_per_cm": 534, "normal_intensity_km_per_mol": {"r²SCAN+rVV10": 1.4, "rev-vdW-DF2": 0.9, "PBEsol": 1.4}, "in_plane_intensity_km_per_mol": {"PBEsol": 18}}, {"assignment": "bend of SiH on three Si", "at": "Si15", "modes": 2, "harmonic_per_cm": {"r²SCAN+rVV10": 627, "rev-vdW-DF2": 600, "PBEsol": 589}, "range_per_cm": [621, 636], "harmonic_with_D_per_cm": 461, "normal_intensity_km_per_mol": {"r²SCAN+rVV10": 0.1, "rev-vdW-DF2": 0.2, "PBEsol": 0.3}, "in_plane_intensity_km_per_mol": {"PBEsol": 480}}, {"assignment": "twist of GeH₂ on Ge and Si", "at": "Ge146", "modes": 1, "harmonic_per_cm": {"r²SCAN+rVV10": 610, "rev-vdW-DF2": 584, "PBEsol": 585}, "harmonic_with_D_per_cm": 441, "normal_intensity_km_per_mol": {"r²SCAN+rVV10": 0.6, "rev-vdW-DF2": 0.1, "PBEsol": 0.0}, "in_plane_intensity_km_per_mol": {"PBEsol": 47}}, {"assignment": "wag of GeH₂ on Ge and Si", "at": "Ge146", "modes": 1, "harmonic_per_cm": {"r²SCAN+rVV10": 598, "rev-vdW-DF2": 571, "PBEsol": 570}, "harmonic_with_D_per_cm": 430, "normal_intensity_km_per_mol": {"r²SCAN+rVV10": 34, "rev-vdW-DF2": 35, "PBEsol": 33}, "in_plane_intensity_km_per_mol": {"PBEsol": 21}}, {"assignment": "wag of GeH₂ on Ge", "at": "Ge145", "share_percent": 78, "modes": 1, "harmonic_per_cm": {"r²SCAN+rVV10": 506, "rev-vdW-DF2": 473, "PBEsol": 476}, "harmonic_with_D_per_cm": 359, "normal_intensity_km_per_mol": {"r²SCAN+rVV10": 24, "rev-vdW-DF2": 22, "PBEsol": 19}, "in_plane_intensity_km_per_mol": {"PBEsol": 56}}, {"assignment": "rock of GeH₂ on Ge and Si", "at": "Ge146", "share_percent": 36, "mixed_with": "rock of GeH₂ on Ge (31%); motion of the slab's own bonds (22%)", "coupling_percent": 5, "modes": 1, "harmonic_per_cm": {"r²SCAN+rVV10": 431, "rev-vdW-DF2": 411, "PBEsol": 412}, "normal_intensity_km_per_mol": {"r²SCAN+rVV10": 0.0, "rev-vdW-DF2": 0.0, "PBEsol": 0.0}, "in_plane_intensity_km_per_mol": {"PBEsol": 41}}], "strongest_left_out_for_their_coupling": ["rock of GeH₂ on Ge and Si"], "agreement": "rev-vdW-DF2's wavenumbers lie a mean 4.3% below r²SCAN+rVV10's, and it agrees on the order of 20 of 20 pairs of bands 20 to 200 cm⁻¹ apart. PBEsol's wavenumbers lie a mean 4.0% below r²SCAN+rVV10's, and it agrees on the order of 20 of 20 pairs of bands 20 to 200 cm⁻¹ apart.", "positions_Å": "Si11 8.41 7.70 13.64; Si15 8.48 11.54 13.76; Ge145 10.59 7.57 16.55; Ge146 8.24 7.62 16.02; H147 7.82 11.50 15.10; H148 7.61 6.34 16.57; H149 7.62 8.84 16.69; H150 11.22 6.24 16.96; H151 11.28 7.73 15.04; H152 11.26 8.74 17.25"}, "difference_spectrum": {"about": "r²SCAN+rVV10's harmonic spectrum of the moving groups alone, after the step less before, for a field along the normal, with Gaussian lines 20 cm⁻¹ wide at half height. These are its largest peaks above 1020 cm⁻¹ that come from the bands given, each as the km/mol of one line of the same height. A band that only shifts makes a loss beside a gain, though one of the two can be too low or too weak to be listed. Gases aren't included. Nor are any groups that were held, whose intensities can change by as much or more, as an adsorbate screens or turns them.", "peaks": [{"per_cm": 2136, "gain": 40, "mostly": "symmetric Ge–H stretch of GeH₂ on Ge"}, {"per_cm": 1583, "gain": 210, "mostly": "antisymmetric stretch of H on Ge and Si"}]}, "notes": ["No bands were calculated before the step, where the reacting site has only bare atoms."], "run_times": ["r²SCAN+rVV10 relaxation in VASP, after a rough warm-up in PBEsol (152 atoms): 2,024 s on 32 vCPUs (AMD EPYC).", "r²SCAN+rVV10 force constants and dipole derivatives by finite differences in VASP, after a rough warm-up in PBEsol, 3 runs (152 atoms): 5,299 to 17,744 s each on 32 vCPUs (AMD EPYC, Intel Xeon).", "r²SCAN+rVV10 forces in two fields along the normal in VASP, after a rough warm-up in PBEsol (152 atoms): 1,626 s on 32 vCPUs (AMD EPYC).", "rev-vdW-DF2 relaxation in VASP, after a rough warm-up in PBEsol (152 atoms): 2,234 s on 16 vCPUs (AMD EPYC).", "rev-vdW-DF2 force constants and dipole derivatives by finite differences in VASP, after a rough warm-up in PBEsol, 2 runs (152 atoms): 9,993 to 13,713 s each on 16 vCPUs (AMD EPYC).", "rev-vdW-DF2 forces in two fields along the normal in VASP, after a rough warm-up in PBEsol (152 atoms): 1,641 s on 16 vCPUs (AMD EPYC).", "PBEsol relaxation in VASP, after a rough warm-up in PBEsol (152 atoms): 1,258 s on 16 vCPUs (AMD EPYC).", "PBEsol force constants and dipole derivatives by finite differences in VASP, after a rough warm-up in PBEsol, 2 runs (152 atoms): 6,000 to 8,354 s each on 16 vCPUs (AMD EPYC).", "PBEsol Born charges by perturbation theory in VASP, after a rough warm-up in PBEsol (152 atoms): 3,949 s on 16 vCPUs (AMD EPYC).", "PBEsol forces in two fields along the normal in VASP, after a rough warm-up in PBEsol (152 atoms): 617 s on 16 vCPUs (AMD EPYC)."]}